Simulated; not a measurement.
{"formula": "C10H7O5W", "space_group": "P-1", "property": "electric field gradients and quadrupole couplings", "method": {"name": "r²SCAN+rVV10", "program": "dft", "known_error": "In our tests on 74 crystals, 83 quadrupole couplings of various elements lay typically 10% from the measured ones, and within 25% four times in five, though small ones can be far off."}, "notes": ["The gradients are for atoms at rest. Vzz is the tensor's principal value of largest size. A coupling is the size of eQVzz/h, for the isotope's tabulated quadrupole moment Q (Stone, IAEA, INDC(NDS)-0833, 2021). A site's number counts its element's sites in the structure's order.", "Spin–orbit coupling is left out, which can move the gradients at and beside W. In our tests it moved some heavy elements' by next to nothing, and Bi's in Bi₂Se₃ by over half.", "We haven't compared a gradient at W with measurement, so the known error doesn't cover it.", "Our tests had no ²H. Where water or a CH₃, NH₃ or NH₄ group turns, a measured coupling is an average, and can be far smaller.", "The remaining notes are on the crystal's structure and ground state.", "In a crystal of molecules, the gap in r²SCAN+rVV10 was typically 35 to 45% narrower than by G₀W₀ in our tests."], "caution": "Some of these results are doubtful; see the notes after them.", "structure": {"cell": {"a": 8.096, "b": 8.301, "c": 8.557, "alpha": 60.67, "beta": 71.16, "gamma": 78.7}, "sites": [["W", "2i", 0.0557, 0.086, 0.278], ["H", "2i", 0.1314, 0.7185, 0.2533], ["H", "2i", 0.1482, 0.037, 0.9314], ["H", "2i", 0.3178, 0.7565, 0.4403], ["H", "2i", 0.4027, 0.455, 0.3862], ["H", "2i", 0.3665, 0.3991, 0.2228], ["H", "2i", 0.4481, 0.0954, 0.2402], ["H", "2i", 0.431, 0.6674, 0.7152], ["C", "2i", 0.0332, 0.2822, 0.3523], ["C", "2i", 0.0732, 0.72, 0.8915], ["C", "2i", 0.1792, 0.0103, 0.6218], ["C", "2i", 0.198, 0.8406, 0.2088], ["C", "2i", 0.2041, 0.0075, 0.0418], ["C", "2i", 0.297, 0.8613, 0.3079], ["C", "2i", 0.3079, 0.1324, 0.0371], ["C", "2i", 0.3552, 0.315, 0.8764], ["C", "2i", 0.3647, 0.0406, 0.2033], ["C", "2i", 0.4623, 0.4372, 0.2614], ["O", "2i", 0.0266, 0.402, 0.3865], ["O", "2i", 0.1522, 0.6095, 0.9913], ["O", "2i", 0.2974, 0.3838, 0.7418], ["O", "2i", 0.3161, 0.0655, 0.5794], ["O", "2i", 0.474, 0.3907, 0.8955]], "relaxed_in": "r²SCAN+rVV10", "starting_structure": "a measured one from the Crystallography Open Database"}, "values": {"sites": {"W": {"Vzz_1e21_V_per_m2": 19.9, "asymmetry": 0.8}, "H1": {"Vzz_1e21_V_per_m2": 2.85, "asymmetry": 0.05, "isotope": "2H", "quadrupole_coupling_size_MHz": 0.197, "highest_NQR_line_MHz": 0.15}, "H2": {"Vzz_1e21_V_per_m2": 2.95, "asymmetry": 0.04, "isotope": "2H", "quadrupole_coupling_size_MHz": 0.204, "highest_NQR_line_MHz": 0.155}, "H3": {"Vzz_1e21_V_per_m2": 2.86, "asymmetry": 0.04, "isotope": "2H", "quadrupole_coupling_size_MHz": 0.198, "highest_NQR_line_MHz": 0.15}, "H4": {"Vzz_1e21_V_per_m2": 2.68, "asymmetry": 0.1, "isotope": "2H", "quadrupole_coupling_size_MHz": 0.185, "highest_NQR_line_MHz": 0.143}, "H5": {"Vzz_1e21_V_per_m2": 2.84, "asymmetry": 0.09, "isotope": "2H", "quadrupole_coupling_size_MHz": 0.196, "highest_NQR_line_MHz": 0.151}, "H6": {"Vzz_1e21_V_per_m2": 2.94, "asymmetry": 0.04, "isotope": "2H", "quadrupole_coupling_size_MHz": 0.203, "highest_NQR_line_MHz": 0.155}, "H7": {"Vzz_1e21_V_per_m2": 2.79, "asymmetry": 0.08, "isotope": "2H", "quadrupole_coupling_size_MHz": 0.193, "highest_NQR_line_MHz": 0.149}, "C1": {"Vzz_1e21_V_per_m2": -6.11, "asymmetry": 0.07}, "C2": {"Vzz_1e21_V_per_m2": -5.91, "asymmetry": 0.1}, "C3": {"Vzz_1e21_V_per_m2": -5.93, "asymmetry": 0.09}, "C4": {"Vzz_1e21_V_per_m2": 2.73, "asymmetry": 0.4}, "C5": {"Vzz_1e21_V_per_m2": 2.48, "asymmetry": 0.4}, "C6": {"Vzz_1e21_V_per_m2": 3.04, "asymmetry": 0.28}, "C7": {"Vzz_1e21_V_per_m2": 1.76, "asymmetry": 0.08}, "C8": {"Vzz_1e21_V_per_m2": 3.0, "asymmetry": 0.98}, "C9": {"Vzz_1e21_V_per_m2": 2.57, "asymmetry": 0.43}, "C10": {"Vzz_1e21_V_per_m2": 5.05, "asymmetry": 0.08}, "O1": {"Vzz_1e21_V_per_m2": 0.83, "asymmetry": 0.66, "Vzz_axis": "at 82° to its shortest bond (to C)", "isotope": "17O", "quadrupole_coupling_size_MHz": 0.516, "highest_NQR_line_MHz": 0.144}, "O2": {"Vzz_1e21_V_per_m2": -1.41, "asymmetry": 0.76, "Vzz_axis": "at 85° to its shortest bond (to C)", "isotope": "17O", "quadrupole_coupling_size_MHz": 0.874, "highest_NQR_line_MHz": 0.24}, "O3": {"Vzz_1e21_V_per_m2": -14.6, "asymmetry": 0.02, "Vzz_axis": "at 90° to its shortest bond (to C)", "isotope": "17O", "quadrupole_coupling_size_MHz": 9.01, "highest_NQR_line_MHz": 2.7}, "O4": {"Vzz_1e21_V_per_m2": -0.81, "asymmetry": 0.51, "Vzz_axis": "at 78° to its shortest bond (to C)", "isotope": "17O", "quadrupole_coupling_size_MHz": 0.501, "highest_NQR_line_MHz": 0.144}, "O5": {"Vzz_1e21_V_per_m2": 15.5, "asymmetry": 0.4, "Vzz_axis": "at 34° to its shortest bond (to C)", "isotope": "17O", "quadrupole_coupling_size_MHz": 9.59, "highest_NQR_line_MHz": 2.79}}}, "ground_state": {"method": "r²SCAN+rVV10", "program": "dft", "energy_above_hull_meV_per_atom": 356, "magnetic_order": "none"}, "notes_on_the_results": {"notes": ["By Löwdin's projections, O2's p orbital along the axis of Vzz holds 1.53 electrons, and the two across it 1.52 each on average; O3's p orbital along the axis of Vzz holds 1.81 electrons, and the two across it 1.48 each on average; O5's p orbital along the axis of Vzz holds 1.27 electrons, and the two across it 1.70 each on average. These counts move charge from anions to cations, so they compare only between sites with like neighbours, and to about 0.03 electron. In our tests such counts followed large changes of a gradient, but not always those of about 10%.", "Where the asymmetry is near 1, Vzz's sign and axis say little.", "The remaining notes are on the crystal's structure and ground state.", "Its volume ends 6% smaller than in the measured structure from which it began. The calculation leaves out thermal and zero-point expansion."]}, "run_times": {"this_property": ["r²SCAN+rVV10 single point with electric field gradients (46 atoms, 100 k-points): 30 s on 16 vCPUs (AMD EPYC).", "r²SCAN+rVV10 single point (46 atoms, 100 k-points): 35 s on 16 vCPUs (AMD EPYC).", "Together these used 17 vCPU-minutes."]}}